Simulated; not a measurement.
{"formula": "Ba2SeS", "space_group": "R-3m", "property": "point defect", "of": {"defect": "Fe on Ba's site"}, "method": {"name": "r²SCAN+rVV10 supercell at one k-point, searched from several starting structures in PBEsol, corrected for its size, and set against HSE06's band edges", "program": "VASP 6.6.1, with our DFT code for the band edges and the permittivity, and pydefect 0.10.1 for the correction", "known_error": "Twenty-nine levels of Ti to Cu, nearly all in tetrahedral semiconductors, were 0.2 eV from measured ones on average, but both in gaps of over 3.5 eV were 0.8 too high; formation energies were 0.5 eV off for Schottky and Frenkel pairs, nearly all in halides, and a like calculation of neutral oxygen vacancies was 0.8 eV off."}, "notes": ["Charges from +4 to −2 were calculated, in a supercell of 48 atoms whose images lie 12.2 Å apart. There, at one mean-value k-point, away from Γ, VASP relaxed 39 defect structures with PBEsol, and then, with r²SCAN+rVV10, the best at each charge that the defect held. A relaxation stops, often at its first step in the second functional, once it is predicted to gain under 4 meV more in the first or 8 meV in the second, and that gain is counted. One that runs out of steps may have up to 50 meV left. The size correction (after Kumagai and Oba) uses a static permittivity of 12.3 to 12.4 by axis.", "An electron that might trap itself beside it wasn't sought. Only the nearest neighbours are listed, so longer bonds may be left out.", "The remaining notes are on the crystal's structure and ground state.", "The gap in r²SCAN+rVV10 is typically 20 to 30% too narrow, by our tests."], "caution": "Some of these results are doubtful; see the notes after them.", "structure": {"cell": {"a": 4.595, "c": 22.526}, "sites": [["Ba", "6c", 0, 0, 0.2473], ["Se", "3a", 0, 0, 0], ["S", "3b", 0, 0, 0.5]], "relaxed_in": "r²SCAN+rVV10", "starting_structure": "a calculated one from the Alexandria database"}, "values": {"stable_charges": null, "transition_levels": null, "formation_energy_with_fermi_level_at_valence_band_top_eV": null, "formation_energy_with_fermi_level_in_mid_gap_eV": null}, "ground_state": {"method": "r²SCAN+rVV10", "program": "our DFT code", "energy_above_hull_meV_per_atom": 4, "magnetic_order": "none"}, "notes_on_the_results": {"notes": ["The band edges are HSE06's, by our DFT code, 2.9 eV apart. Aligned by the mean electrostatic potential, HSE06's valence-band top lies 0.35 eV below r²SCAN+rVV10's, and its conduction-band bottom 0.28 eV above r²SCAN+rVV10's, whose gap is 2.27 eV with the supercell's settings. Unless it is said below, a deep level stays put while those edges move, so its depth changes by that edge's shift.", "The defect's levels aren't settled, since at a charge of +4 a run didn't finish or didn't settle.", "The study goes on without counting those runs of the defect, so none of the numbers below is settled. As the Fermi level rises through the gap, the defect's charge goes from +3 to +1, then 0, then −1. (+3/+1) lies 0.33 eV above the valence-band top and 2.57 eV below the conduction-band bottom. It takes more than one electron at once (negative U), and there the charge +2 lies 0.13 eV higher. (+1/0) lies 0.74 eV above the valence-band top and 2.16 eV below the conduction-band bottom. (0/−1) lies 2.56 eV above the valence-band top and 0.34 eV below the conduction-band bottom.", "At a charge of 0, with four unpaired electrons and 94% of the atoms' spin on one Fe, it has 3 Se at 2.42 Å, where Ba had 3 S at 3.21 Å and 3 Se at 3.29 Å (of which 3 S are now 4.37 Å away), and lies 1.4 Å off the site. At a charge of −1, with three unpaired electrons and 98% of the atoms' spin on one Fe, it has 3 Se at 2.49 Å, where Ba had 3 S at 3.21 Å and 3 Se at 3.29 Å (of which 3 S are now 4.48 Å away), and lies 1.6 Å off the site. At a charge of +1, with five unpaired electrons and 85% of the atoms' spin on one Fe, it has 3 Se at 2.37 Å, where Ba had 3 S at 3.21 Å and 3 Se at 3.29 Å (of which 3 S are now 4.03 Å away), and lies 1.1 Å off the site. At a charge of +3, with five unpaired electrons and 85% of the atoms' spin on one Fe, it has 2 S at 2.34 Å and 3 Se at 2.47 to 2.75 Å, where Ba had 3 S at 3.21 Å and 3 Se at 3.29 Å (of which 1 S is now 4.21 Å away), and lies 0.9 Å off the site, and 2 Se atoms have moved 1.2 to 1.3 Å towards the defect's site, and two Se have formed a bond of 2.40 Å.", "Formation energy, not settled: 1.77 eV with the Fermi level in mid-gap (0.37 eV at the valence-band top and 1.43 eV at the conduction-band bottom), under the conditions of growth that favour the defect most, with chemical potentials, counted from the elements at 0 K, of 0.00 eV for Fe and −3.59 eV for Ba, in equilibrium with elemental Fe, solid BaS from the Materials Project and solid Ba₇Fe₆S₁₄ from the Materials Project. These energies put the crystal 4 meV per atom above its competing phases of other formulas, which is within the functional's error, so it is taken as level with them, which narrows the chemical potentials' range or fixes them.", "At a charge of +1 the defect can capture an electron from the conduction-band bottom, which frees 2.16 eV. Its luminescence isn't settled, since its levels aren't, so these numbers are only for information. The atoms then move, by 3.8 amu^½ Å in mass-weighted distance, and give 0.57 eV to phonons, so the emission peaks at 1.59 eV. Of that relaxation, 0.22 eV is the correction for the cell's size, mostly for the ions' polarisation beyond it. The motion and its forces are only those within the cell. By the forces that set off that motion, the phonons' mean energy is 19 meV, and so the Huang–Rhys factor is 30. That makes the band 0.24 eV wide at half its height in the cold, and 0.41 eV at 300 K. The two states' parabolas cross 1.1 eV up, which is the classical barrier to capture without light. Any error in HSE06's gap passes into these energies.", "At a charge of +4 and +2 at least one starting structure didn't settle, or rearranged the whole cell, and is left out. Where Fe has a partly filled d or f shell, its levels are less sure, since r²SCAN misplaces such a shell."]}, "run_times": {"this_property": ["Our DFT code, r²SCAN single point, 2 runs (4 atoms): 4 s (64 k-points) and 5 s (256 k-points) on 4 vCPUs (AMD EPYC).", "Our DFT code, r²SCAN single point with band energies, 2 runs (4 atoms, 64 k-points): 5 s (bands at 9 k-points) and 6 s (bands at 48 k-points) on 4 vCPUs (AMD EPYC).", "Our DFT code, HSE06 single point (4 atoms, 64 k-points): 10 s on 16 vCPUs (Intel Xeon).", "Our DFT code, r²SCAN single point with band energies (4 atoms, 196 k-points, bands at 4 k-points): 10 s on 4 vCPUs (Intel Xeon).", "Our DFT code, r²SCAN DFPT Γ-point phonons, permittivity and Born charges with their ground state (4 atoms, 108 k-points, further k-points of its own for the field's response): 57 s on 4 vCPUs (Intel Xeon).", "pydefect, finite-size charge corrections, 39 runs: 2 to 3 s each on 4 vCPUs (AMD EPYC), summing to 82 s.", "Its runs, timed or not, include those on the perfect crystal, and any on an element, but not those behind its hull of competing phases."]}}